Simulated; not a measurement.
{"formula": "ZnPdF6", "space_group": "R-3", "property": "doping limits", "method": {"name": "r²SCAN supercells of the charged native defects, at one k-point, corrected for their size, and set against HSE06's band edges", "program": "VASP 6.6.1, with our DFT code for the band edges and the permittivity, and pydefect 0.10.1 for the correction", "known_error": "Where two crystals' limits differed by 0.75 eV or more, the one with the lower value had reached the higher measured carrier density in 26 of 26 p-type pairs, mostly against three oxides, and 36 of 47 n-type ones, and in wide gaps the limits can be too hopeful by 0.7 eV or more."}, "notes": ["The limits are from vacancies of Zn, Pd and F; the vacancy of a whole PdF₆ ion; interstitial Zn, Pd and F; the antisites F on Zn, F on Pd, Zn on F, Pd on F, Pd on Zn and Zn on Pd. Net charges are in brackets, with any spin. With its electrons paired, each is taken at its usual charges, or, if it has none, at growing charges of both signs, up to one that is too great for it, and beyond 4 only as far as its ions' full charges lead. Unpaired electrons are tried where one of those states has a level for them. A listed state needn't be the defect's stable one anywhere in the gap, and at a high charge may include carriers that the host traps beside it. No molecular ion was calculated as an interstitial. The supercell has 64 atoms, and its images lie 9.9 Å apart. There, at one mean-value k-point, away from Γ, VASP relaxed 83 defect structures with PBEsol, and then, with r²SCAN, each defect's best at each charge that it held. A relaxation stops, often at its first step in the second functional, once it is predicted to gain under 4 meV more in the first or 8 meV in the second, and that gain is counted. One that runs out of steps may have up to 50 meV left. The size correction (after Kumagai and Oba) uses a static permittivity of 6.0 to 7.0 by axis.", "A limit is the Fermi level at which the first of these native defects costs nothing, and says nothing of whether a dopant dissolves or is shallow. The growth may be as rich in F as the element is at 0 K, and isn't limited by the hot gas.", "The remaining notes are on the crystal's structure and ground state.", "In our tests on compounds of Rh, Ir, Pd, Pt or Au with oxygen or a halogen, the gap in r²SCAN was typically 30 to 50% narrower than HSE06's, which may itself be too wide."], "caution": "Some of these results are doubtful; see the notes after them.", "structure": {"cell": {"a": 4.954, "c": 13.646}, "sites": [["Zn", "3a", 0, 0, 0], ["Pd", "3b", 0, 0, 0.5], ["F", "18f", 0.0102, 0.3594, 0.2485]], "relaxed_in": "r²SCAN", "starting_structure": "a measured one from the Crystallography Open Database"}, "values": {"host_band_gap_eV": 3.87, "p_type_limit_above_valence_band_eV": -0.11, "n_type_limit_below_conduction_band_eV": -0.2, "growth_for_these_limits": "the best for each doping", "are_only_lower_bounds": true}, "ground_state": {"method": "r²SCAN", "program": "our DFT code", "energy_above_hull_meV_per_atom": 0, "magnetic_order": "none"}, "notes_on_the_results": {"notes": ["Aligned by the mean electrostatic potential, HSE06's valence-band top lies 1.31 eV below r²SCAN's, and its conduction-band bottom 0.46 eV above r²SCAN's, whose gap is 2.09 eV with the supercell's settings. In compounds of Pd, HSE06's gap may err either way, and the limits with it, which we haven't checked. The chemical potentials are bounded by the crystal's competing phases, calculated in our DFT code with r²SCAN at 0 K. Any lower form of its own formula is ignored.", "p-type limit: −0.11 eV, counted from the valence-band top into the gap, and so inside the band. Only with the Fermi level there would Pd on Zn (2+) cost nothing. In a gap this wide, the error in that edge leaves it open whether p-type doping is hindered. This is in the growth that favours p-type doping most, with chemical potentials, counted from the elements at 0 K, of −7.77 eV for Zn, −7.44 eV for Pd and 0.00 eV for F, in equilibrium with F₂ and solid ZnF₂ from the Materials Project.", "In that growth, with the Fermi level at the valence-band top, the formation energies, in the order in which the donors would pin it, are 0.22 eV for Pd on Zn (2+), 0.37 eV for interstitial Zn (2+), 0.87 eV for the PdF₆ vacancy (2+), 0.70 eV for interstitial F (+), 3.25 eV for interstitial Pd (4+), 2.93 eV for interstitial Pd (3+, spin 1/2), 3.33 eV for Zn on F (3+), 1.16 eV for the F vacancy (+), 1.22 eV for Pd on Zn (+, spin 1/2), 3.85 eV for Zn on F (2+, spin 1/2), 6.35 eV for Pd on F (3+), 2.40 eV for interstitial Zn (+, spin 1/2), 3.27 eV for F on Zn (+, spin 1), 6.66 eV for Pd on F (2+, spin 1/2), 5.92 eV for Zn on F (+), 8.17 eV for Pd on F (+) and 8.52 eV for F on Pd (+). Where a defect costs more at a greater charge, by these energies it never takes that charge with the Fermi level in the gap. Pd on Zn (2+) has 6 F at 1.97 Å, where Zn had 6 F at 2.01 Å.", "n-type limit: −0.20 eV, counted from the conduction-band bottom into the gap, and so inside the band. Only with the Fermi level there would the Zn vacancy (2−) cost nothing. In a gap this wide, the error in that edge leaves it open whether n-type doping is hindered. This is in the growth that favours n-type doping most, with chemical potentials, counted from the elements at 0 K, of −4.76 eV for Zn, −1.41 eV for Pd and −1.51 eV for F, in equilibrium with solid ZnF₂ from the Materials Project and solid PdF₃ from our own calculations. The limit depends on how stable solid PdF₃ really is, for which only a predicted structure was used.", "In that growth, with the Fermi level at the conduction-band bottom, the formation energies, in the order in which the acceptors would pin it, are 0.41 eV for the Zn vacancy (2−), 0.70 eV for Zn on Pd (2−), 1.11 eV for the F vacancy (−), 4.23 eV for F on Zn (3−), 1.62 eV for Zn on Pd (−, spin 1/2), 3.42 eV for F on Zn (2−, spin 1/2), 7.01 eV for the Pd vacancy (4−), 1.95 eV for the Zn vacancy (−, spin 1/2), 2.08 eV for interstitial F (−), 6.52 eV for the Pd vacancy (3−, spin 1/2), 2.39 eV for Pd on F (−, spin 1), 7.81 eV for F on Pd (3−), 2.65 eV for Zn on F (−, spin 2), 7.91 eV for F on Pd (2−, spin 1/2), 4.34 eV for F on Zn (−) and 9.11 eV for F on Pd (−, spin 1). Where a defect costs more at a greater charge, by these energies it never takes that charge with the Fermi level in the gap. Around the Zn vacancy (2−), its 6 nearest F (at first 2.01 Å away) move about 0.05 Å outwards.", "F on Zn (3+), F on Zn (2+), F on Pd (3+), F on Pd (2+), Pd on F (5+) and Pd on F (4+) are left out, since each doesn't hold that charge here, and takes electrons from the valence band or from distant atoms. F on Pd (5−), F on Pd (4−), Zn on F (3−), Zn on F (2−), Pd on F (3−) and Pd on F (2−) are left out, since each doesn't hold that charge here, and gives electrons to the conduction band or to distant atoms. Whether a defect holds a charge was tested only in PBEsol or r²SCAN, so a state that is left out might be held with the Fermi level between r²SCAN's band edge and HSE06's. Both limits lie beyond r²SCAN's own band edges, so such a state could pin the Fermi level sooner. One of the runs for each of F on Zn (3−), F on Pd (3−) and F on Pd (5−) gave no usable energy, so a cheaper form may have been missed. A hole or an electron in a wide orbital that is made of a band's own states is taken to move with that band's edge from r²SCAN to HSE06. The formation energies above include that change, which is 2.62 eV for F on Zn (+, spin 1) and 5.24 eV for F on Pd (+).", "A self-trapped hole in the perfect crystal, which isn't counted here, costs nothing with the Fermi level 0.36 eV above the valence-band top, so by this method it pins the Fermi level there first.", "A self-trapped electron in the perfect crystal, which isn't counted here, costs nothing with the Fermi level 0.69 eV below the conduction-band bottom, so by this method it pins the Fermi level there first."]}, "run_times": {"this_property": ["Our DFT code, r²SCAN single point (8 atoms, 100 k-points): 5 s on 4 vCPUs (AMD EPYC).", "Our DFT code, HSE06 single point with band energies (8 atoms, 100 k-points, bands at 1 k-point): 22 s on 16 vCPUs (AMD EPYC).", "Our DFT code, r²SCAN single point with band energies (8 atoms, 6×6×6 k-mesh, bands at 4 k-points): 6 s on 4 vCPUs (AMD EPYC).", "Our DFT code, r²SCAN DFPT Γ-point phonons, permittivity and Born charges with their ground state (8 atoms, 196 k-points, further k-points of its own for the field's response): 17 s on 16 vCPUs (AMD EPYC).", "pydefect, finite-size charge corrections, 119 runs: 2 to 3 s each on 4 vCPUs, summing to 4.9 min.", "Its runs, timed or not, include those on the perfect crystal, and any on an element, but not those behind its hull of competing phases."]}}